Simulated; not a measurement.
{"material": "amorphous Ge₀.₇Ti₀.₃O₂ on 4H-SiC", "family": "amorphous insulators on GaN and silicon carbide", "design": {"channel": "4H-SiC", "host": "Ge", "guest": "Ti", "share": 0.3, "nitrogen": 0}, "what": "one periodic stack of amorphous Ge₀.₇Ti₀.₃O₂ and 4H-SiC(0001), with two interfaces", "formula": "Ti10C120Ge24H24O80Si120", "method": "Quenched from the melt with the learned potential PET-MAD, and partly relaxed in r²SCAN with the channel's inner planes held. The barriers use this stack's line-up, HSE06 edges for the channel, and dielectric-dependent PBE0 edges for the vibrating glass. The channel is two mirrored halves, whose backs are capped with hydrogen and face each other across a gap.", "check_against_measurements": {"summary": "Barriers for holes were compared with 18 photoemission values from three groups, mostly of simple oxides on GaN. A change of insulator within one group's values was 0.63 eV off, against 1.03 eV for predicting no change, but among the metal oxides alone it was hardly better than predicting no change. Barriers for electrons failed the same check (1.6 eV off, no better than no change), and oxynitrides, the interface's own dipole and the other properties are unchecked.", "properties": {"barrier for holes": {"bar": "missed, with an error in a change of 0.63 eV, where 0.5 was allowed and predicting no change gives 1.03", "least_change_taken_as_resolved": "0.65 eV"}}, "failed": {"barrier for electrons": "an error in a change of 1.63 eV, against a bar of 0.50 and 1.60 for predicting no change"}}, "known_limit": "Against 12 measured cases on GaN and SiC, ten of this method's conduction edges were within about 0.8 eV, as often high as low. MgO's was about 3 eV too low, and that of an oxide of Al and Ti 1.5 eV too high. So a change in the barrier for electrons between insulators was no better than predicting none.", "caveats": ["By our own rule, a cell is partly crystallised if its cations' strongest Bragg peak is over half a perfect crystal's. Glassy ones have 0.15 to 0.4 of it, and some lie between.", "The hybrid's gaps of these glasses can miss those of real films by about 2 eV either way. Silica's is 9.9 eV against a measured 8.9 (Afanas'ev and Stesmans, 2000), and MgO's barriers on GaN are 2.3 eV for holes and 0.1 for electrons, against a measured 1.2 and 2.8 (Supardan and colleagues, 2019)."], "quench_ps": 13.8, "partly_crystallised": false, "strongest_bragg_peak_of_the_cations": 0.186, "barriers_ev": {"electrons": 0.592, "holes": 3.086}, "r2scan_gap_at_one_k_point_ev": 1.721, "largest_force_left_ev_angstrom": 0.093, "structure_from_learned_potential": {"lattice_angstrom": [[9.228, 5.328, 0.0], [-9.228, 5.328, 0.0], [0.0, 0.0, 46.583]], "sites_fractional": [["Si", 0.9998, 0.501, 0.5884], ["Si", 0.162, 0.8344, 0.5888], ["Si", 0.9983, 0.0016, 0.5864], ["Si", 0.1667, 0.3348, 0.5878], ["Si", 0.3342, 0.6713, 0.5882], ["Si", 0.3287, 0.1619, 0.5882], ["Si", 0.4995, 0.4991, 0.5887], ["Si", 0.6631, 0.829, 0.5884], ["Si", 0.5049, 0.0042, 0.5893], ["Si", 0.6625, 0.3361, 0.5905], ["Si", 0.8367, 0.6704, 0.5878], ["Si", 0.8365, 0.172, 0.5896], ["C", 0.1659, 0.6685, 0.5754], ["C", 0.3343, 0.9984, 0.5755], ["C", 0.1668, 0.1686, 0.5743], ["C", 0.3348, 0.5029, 0.5754], ["C", 0.5009, 0.8363, 0.5748], ["C", 0.4966, 0.3318, 0.5753], ["C", 0.6659, 0.6648, 0.5748], ["C", 0.8289, 0.0008, 0.5756], ["C", 0.669, 0.1723, 0.5763], ["C", 0.8314, 0.4995, 0.5757], ["C", 0.9998, 0.8357, 0.5731], ["C", 0.0006, 0.335, 0.5742], ["Si", 0.1664, 0.667, 0.5346], ["Si", 0.3335, 0.9994, 0.5347], ["Si", 0.1669, 0.1672, 0.5341], ["Si", 0.3337, 0.5005, 0.5345], ["Si", 0.5002, 0.8341, 0.5344], ["Si", 0.4996, 0.3331, 0.5346], ["Si", 0.6665, 0.6663, 0.5344], ["Si", 0.832, 0.0002, 0.5346], ["Si", 0.6673, 0.1681, 0.535], ["Si", 0.8326, 0.4994, 0.5348], ["Si", 0.0, 0.8335, 0.5337], ["Si", 0.9998, 0.3334, 0.5342], ["C", 0.1667, 0.5, 0.5208], ["C", 0.3333, 0.8333, 0.5208], ["C", 0.1667, 1.0, 0.5208], ["C", 0.3333, 0.3333, 0.5208], ["C", 0.5, 0.6667, 0.5208], ["C", 0.5, 0.1667, 0.5208], ["C", 0.6667, 0.5, 0.5208], ["C", 0.8333, 0.8333, 0.5208], ["C", 0.6667, 1.0, 0.5208], ["C", 0.8333, 0.3333, 0.5208], ["C", 0.0, 0.6667, 0.5208], ["C", 0.0, 0.1667, 0.5208], ["Si", 0.1667, 0.5, 0.4802], ["Si", 0.3333, 0.8333, 0.4802], ["Si", 0.1667, 1.0, 0.4802], ["Si", 0.3333, 0.3333, 0.4802], ["Si", 0.5, 0.6667, 0.4802], ["Si", 0.5, 0.1667, 0.4802], ["Si", 0.6667, 0.5, 0.4802], ["Si", 0.8333, 0.8333, 0.4802], ["Si", 0.6667, 1.0, 0.4802], ["Si", 0.8333, 0.3333, 0.4802], ["Si", 0.0, 0.6667, 0.4802], ["Si", 0.0, 0.1667, 0.4802], ["C", 0.1667, 0.6667, 0.4667], ["C", 0.3333, 0.0, 0.4667], ["C", 0.1667, 0.1667, 0.4667], ["C", 0.3333, 0.5, 0.4667], ["C", 0.5, 0.8333, 0.4667], ["C", 0.5, 0.3333, 0.4667], ["C", 0.6667, 0.6667, 0.4667], ["C", 0.8333, 0.0, 0.4667], ["C", 0.6667, 0.1667, 0.4667], ["C", 0.8333, 0.5, 0.4667], ["C", 0.0, 0.8333, 0.4667], ["C", 0.0, 0.3333, 0.4667], ["Si", 0.1667, 0.6667, 0.4261], ["Si", 0.3333, 0.0, 0.4261], ["Si", 0.1667, 0.1667, 0.4261], ["Si", 0.3333, 0.5, 0.4261], ["Si", 0.5, 0.8333, 0.4261], ["Si", 0.5, 0.3333, 0.4261], ["Si", 0.6667, 0.6667, 0.4261], ["Si", 0.8333, 0.0, 0.4261], ["Si", 0.6667, 0.1667, 0.4261], ["Si", 0.8333, 0.5, 0.4261], ["Si", 0.0, 0.8333, 0.4261], ["Si", 0.0, 0.3333, 0.4261], ["C", 1.0, 0.5, 0.4127], ["C", 0.1667, 0.8333, 0.4127], ["C", 0.0, 0.0, 0.4127], ["C", 0.1667, 0.3333, 0.4127], ["C", 0.3333, 0.6667, 0.4127], ["C", 0.3333, 0.1667, 0.4127], ["C", 0.5, 0.5, 0.4127], ["C", 0.6667, 0.8333, 0.4127], ["C", 0.5, 1.0, 0.4127], ["C", 0.6667, 0.3333, 0.4127], ["C", 0.8333, 0.6667, 0.4127], ["C", 0.8333, 0.1667, 0.4127], ["Si", 1.0, 0.5, 0.3721], ["Si", 0.1667, 0.8333, 0.3721], ["Si", 0.0, 0.0, 0.3721], ["Si", 0.1667, 0.3333, 0.3721], ["Si", 0.3333, 0.6667, 0.3721], ["Si", 0.3333, 0.1667, 0.3721], ["Si", 0.5, 0.5, 0.3721], ["Si", 0.6667, 0.8333, 0.3721], ["Si", 0.5, 1.0, 0.3721], ["Si", 0.6667, 0.3333, 0.3721], ["Si", 0.8333, 0.6667, 0.3721], ["Si", 0.8333, 0.1667, 0.3721], ["C", 0.1667, 0.6667, 0.3585], ["C", 0.3333, 0.0, 0.3585], ["C", 0.1667, 0.1667, 0.3585], ["C", 0.3333, 0.5, 0.3585], ["C", 0.5, 0.8333, 0.3585], ["C", 0.5, 0.3333, 0.3585], ["C", 0.6667, 0.6667, 0.3585], ["C", 0.8333, 0.0, 0.3585], ["C", 0.6667, 0.1667, 0.3585], ["C", 0.8333, 0.5, 0.3585], ["C", 0.0, 0.8333, 0.3585], ["C", 0.0, 0.3333, 0.3585], ["H", 0.1667, 0.6667, 0.3356], ["H", 0.3333, 0.0, 0.3356], ["H", 0.1667, 0.1667, 0.3356], ["H", 0.3333, 0.5, 0.3356], ["H", 0.5, 0.8333, 0.3356], ["H", 0.5, 0.3333, 0.3356], ["H", 0.6667, 0.6667, 0.3356], ["H", 0.8333, 0.0, 0.3356], ["H", 0.6667, 0.1667, 0.3356], ["H", 0.8333, 0.5, 0.3356], ["H", 0.0, 0.8333, 0.3356], ["H", 0.0, 0.3333, 0.3356], ["Si", 0.998, 0.4991, 0.9999], ["Si", 0.1646, 0.8323, 0.0004], ["Si", 0.0018, 0.0052, 0.0009], ["Si", 0.1678, 0.3337, 0.0002], ["Si", 0.332, 0.6683, 0.0016], ["Si", 0.3314, 0.1674, 0.0011], ["Si", 0.4991, 0.504, 0.0021], ["Si", 0.6618, 0.835, 0.0008], ["Si", 0.5019, 0.0009, 0.9994], ["Si", 0.6631, 0.3407, 0.9981], ["Si", 0.8346, 0.6796, 0.9994], ["Si", 0.8302, 0.167, 0.9997], ["C", 0.1629, 0.6654, 0.0143], ["C", 0.3334, 0.9999, 0.0127], ["C", 0.1671, 0.1693, 0.0149], ["C", 0.3313, 0.5013, 0.0141], ["C", 0.4976, 0.8348, 0.0146], ["C", 0.4986, 0.335, 0.0138], ["C", 0.6668, 0.6711, 0.0142], ["C", 0.8318, 0.0016, 0.0134], ["C", 0.6658, 0.173, 0.0125], ["C", 0.8326, 0.5058, 0.0114], ["C", 0.0019, 0.8383, 0.0138], ["C", 0.9987, 0.3334, 0.0127], ["Si", 0.1657, 0.6662, 0.0544], ["Si", 0.3335, 0.9997, 0.0537], ["Si", 0.1667, 0.1672, 0.0546], ["Si", 0.3327, 0.5, 0.0544], ["Si", 0.4997, 0.8337, 0.0545], ["Si", 0.5001, 0.3332, 0.0542], ["Si", 0.6671, 0.6678, 0.0543], ["Si", 0.833, 0.0004, 0.054], ["Si", 0.6664, 0.1682, 0.0535], ["Si", 0.8331, 0.501, 0.0533], ["Si", 0.0003, 0.8341, 0.0542], ["Si", 0.9997, 0.3332, 0.0538], ["C", 0.1667, 0.5, 0.0674], ["C", 0.3333, 0.8333, 0.0674], ["C", 0.1667, 1.0, 0.0674], ["C", 0.3333, 0.3333, 0.0674], ["C", 0.5, 0.6667, 0.0674], ["C", 0.5, 0.1667, 0.0674], ["C", 0.6667, 0.5, 0.0674], ["C", 0.8333, 0.8333, 0.0674], ["C", 0.6667, 1.0, 0.0674], ["C", 0.8333, 0.3333, 0.0674], ["C", 0.0, 0.6667, 0.0674], ["C", 0.0, 0.1667, 0.0674], ["Si", 0.1667, 0.5, 0.1081], ["Si", 0.3333, 0.8333, 0.1081], ["Si", 0.1667, 1.0, 0.1081], ["Si", 0.3333, 0.3333, 0.1081], ["Si", 0.5, 0.6667, 0.1081], ["Si", 0.5, 0.1667, 0.1081], ["Si", 0.6667, 0.5, 0.1081], ["Si", 0.8333, 0.8333, 0.1081], ["Si", 0.6667, 1.0, 0.1081], ["Si", 0.8333, 0.3333, 0.1081], ["Si", 0.0, 0.6667, 0.1081], ["Si", 0.0, 0.1667, 0.1081], ["C", 0.1667, 0.6667, 0.1216], ["C", 0.3333, 0.0, 0.1216], ["C", 0.1667, 0.1667, 0.1216], ["C", 0.3333, 0.5, 0.1216], ["C", 0.5, 0.8333, 0.1216], ["C", 0.5, 0.3333, 0.1216], ["C", 0.6667, 0.6667, 0.1216], ["C", 0.8333, 0.0, 0.1216], ["C", 0.6667, 0.1667, 0.1216], ["C", 0.8333, 0.5, 0.1216], ["C", 0.0, 0.8333, 0.1216], ["C", 0.0, 0.3333, 0.1216], ["Si", 0.1667, 0.6667, 0.1622], ["Si", 0.3333, 0.0, 0.1622], ["Si", 0.1667, 0.1667, 0.1622], ["Si", 0.3333, 0.5, 0.1622], ["Si", 0.5, 0.8333, 0.1622], ["Si", 0.5, 0.3333, 0.1622], ["Si", 0.6667, 0.6667, 0.1622], ["Si", 0.8333, 0.0, 0.1622], ["Si", 0.6667, 0.1667, 0.1622], ["Si", 0.8333, 0.5, 0.1622], ["Si", 0.0, 0.8333, 0.1622], ["Si", 0.0, 0.3333, 0.1622], ["C", 1.0, 0.5, 0.1756], ["C", 0.1667, 0.8333, 0.1756], ["C", 0.0, 0.0, 0.1756], ["C", 0.1667, 0.3333, 0.1756], ["C", 0.3333, 0.6667, 0.1756], ["C", 0.3333, 0.1667, 0.1756], ["C", 0.5, 0.5, 0.1756], ["C", 0.6667, 0.8333, 0.1756], ["C", 0.5, 1.0, 0.1756], ["C", 0.6667, 0.3333, 0.1756], ["C", 0.8333, 0.6667, 0.1756], ["C", 0.8333, 0.1667, 0.1756], ["Si", 1.0, 0.5, 0.2162], ["Si", 0.1667, 0.8333, 0.2162], ["Si", 0.0, 0.0, 0.2162], ["Si", 0.1667, 0.3333, 0.2162], ["Si", 0.3333, 0.6667, 0.2162], ["Si", 0.3333, 0.1667, 0.2162], ["Si", 0.5, 0.5, 0.2162], ["Si", 0.6667, 0.8333, 0.2162], ["Si", 0.5, 1.0, 0.2162], ["Si", 0.6667, 0.3333, 0.2162], ["Si", 0.8333, 0.6667, 0.2162], ["Si", 0.8333, 0.1667, 0.2162], ["C", 0.1667, 0.6667, 0.2297], ["C", 0.3333, 0.0, 0.2297], ["C", 0.1667, 0.1667, 0.2297], ["C", 0.3333, 0.5, 0.2297], ["C", 0.5, 0.8333, 0.2297], ["C", 0.5, 0.3333, 0.2297], ["C", 0.6667, 0.6667, 0.2297], ["C", 0.8333, 0.0, 0.2297], ["C", 0.6667, 0.1667, 0.2297], ["C", 0.8333, 0.5, 0.2297], ["C", 0.0, 0.8333, 0.2297], ["C", 0.0, 0.3333, 0.2297], ["H", 0.1667, 0.6667, 0.2527], ["H", 0.3333, 0.0, 0.2527], ["H", 0.1667, 0.1667, 0.2527], ["H", 0.3333, 0.5, 0.2527], ["H", 0.5, 0.8333, 0.2527], ["H", 0.5, 0.3333, 0.2527], ["H", 0.6667, 0.6667, 0.2527], ["H", 0.8333, 0.0, 0.2527], ["H", 0.6667, 0.1667, 0.2527], ["H", 0.8333, 0.5, 0.2527], ["H", 0.0, 0.8333, 0.2527], ["H", 0.0, 0.3333, 0.2527], ["O", 0.1707, 0.3202, 0.965], ["O", 0.1114, 0.67, 0.7057], ["Ti", 0.8228, 0.0958, 0.8395], ["Ge", 0.3796, 0.6344, 0.7064], ["O", 0.6806, 0.9315, 0.8252], ["O", 0.6333, 0.849, 0.7676], ["Ti", 0.6424, 0.9875, 0.7899], ["O", 0.1419, 0.1925, 0.8178], ["Ge", 0.2082, 0.3205, 0.788], ["Ge", 0.015, 0.3482, 0.639], ["Ge", 0.6468, 0.9763, 0.9428], ["O", 0.5436, 0.4739, 0.8668], ["Ti", 0.7399, 0.2596, 0.7173], ["O", 0.5413, 0.6757, 0.723], ["O", 0.6844, 0.1396, 0.9202], ["O", 0.6496, 0.8364, 0.966], ["O", 0.6583, 0.3631, 0.9623], ["O", 0.014, 0.3944, 0.8488], ["O", 0.1555, 0.8094, 0.9651], ["O", 0.1492, 0.1347, 0.9133], ["O", 0.9224, 0.0529, 0.8657], ["Ge", 0.1681, 0.6634, 0.9509], ["O", 0.9873, 0.076, 0.7633], ["O", 0.0357, 0.676, 0.8679], ["Ge", 0.1925, 0.8272, 0.8551], ["Ge", 0.9619, 0.0404, 0.9018], ["Ge", 0.0537, 0.4761, 0.7049], ["O", 0.0184, 0.0198, 0.966], ["O", 0.2108, 0.9644, 0.7331], ["O", 0.786, 0.9377, 0.9237], ["O", 0.8572, 0.8252, 0.6662], ["O", 0.6653, 0.1515, 0.6851], ["O", 0.3222, 0.167, 0.9659], ["Ge", 0.9204, 0.2017, 0.7617], ["Ti", 0.5518, 0.0584, 0.8873], ["Ge", 0.5391, 0.0194, 0.6617], ["O", 0.4992, 0.4976, 0.6246], ["O", 0.5276, 0.0164, 0.6242], ["O", 0.209, 0.7482, 0.7642], ["Ge", 0.9887, 0.8504, 0.6391], ["O", 0.936, 0.3232, 0.7297], ["Ge", 0.1463, 0.0935, 0.744], ["O", 0.8901, 0.4275, 0.9021], ["O", 0.6476, 0.806, 0.6234], ["O", 0.2193, 0.5023, 0.7211], ["O", 0.9641, 0.2157, 0.9132], ["O", 0.7944, 0.9308, 0.7139], ["O", 0.8533, 0.6832, 0.6223], ["Ti", 0.6247, 0.8698, 0.7294], ["O", 0.4248, 0.5987, 0.9078], ["O", 0.8559, 0.1933, 0.6251], ["O", 0.8709, 0.7086, 0.7171], ["Ge", 0.28, 0.8767, 0.7912], ["O", 0.3992, 0.5868, 0.6712], ["O", 0.1162, 0.9662, 0.6682], ["O", 0.3572, 0.8918, 0.8752], ["O", 0.1585, 0.3357, 0.623], ["O", 0.8195, 0.1611, 0.9646], ["O", 0.9969, 0.9995, 0.6209], ["O", 0.8402, 0.7106, 0.9649], ["Ge", 0.5506, 0.401, 0.6489], ["O", 0.6866, 0.5997, 0.9198], ["O", 0.0582, 0.3759, 0.6748], ["O", 0.6943, 0.1201, 0.8614], ["O", 0.8701, 0.4442, 0.6939], ["Ti", 0.9355, 0.8951, 0.6997], ["Ge", 0.9329, 0.4853, 0.8659], ["O", 0.3188, 0.6652, 0.9666], ["O", 0.6442, 0.3396, 0.626], ["O", 0.401, 0.8151, 0.7191], ["O", 0.0743, 0.3558, 0.7764], ["Ti", 0.2121, 0.4537, 0.8445], ["Ti", 0.873, 0.2927, 0.9283], ["O", 0.3731, 0.9948, 0.6726], ["O", 0.5173, 0.8872, 0.9128], ["O", 0.2177, 0.7695, 0.8218], ["O", 0.0095, 0.4987, 0.9634], ["Ge", 0.1743, 0.169, 0.9493], ["O", 0.7224, 0.112, 0.748], ["O", 0.2804, 0.2542, 0.7615], ["O", 0.3017, 0.6283, 0.8607], ["O", 0.6692, 0.378, 0.727], ["O", 0.5148, 0.9951, 0.9649], ["O", 0.4692, 0.9794, 0.7918], ["O", 0.4287, 0.3446, 0.9206], ["O", 0.7688, 0.4267, 0.8478], ["Ge", 0.2412, 0.104, 0.8239], ["O", 0.3237, 0.1534, 0.6229], ["O", 0.0043, 0.4935, 0.6235], ["O", 0.3082, 0.4715, 0.8101], ["O", 0.9533, 0.8637, 0.9078], ["O", 0.5181, 0.2057, 0.8834], ["Ge", 0.4098, 0.4433, 0.892], ["O", 0.2119, 0.9977, 0.7926], ["Ti", 0.573, 0.3337, 0.8535], ["Ge", 0.7696, 0.5343, 0.7036], ["Ge", 0.2303, 0.8092, 0.7285], ["O", 0.4134, 0.2717, 0.6716], ["O", 0.1716, 0.9808, 0.8526], ["Ge", 0.5792, 0.4517, 0.9424], ["O", 0.2501, 0.3561, 0.8721], ["O", 0.5017, 0.5128, 0.9676], ["O", 0.6657, 0.527, 0.6741], ["O", 0.3438, 0.6841, 0.6233], ["O", 0.08, 0.0903, 0.7103], ["O", 0.1907, 0.6613, 0.9149], ["O", 0.4272, 0.2269, 0.8277], ["Ge", 0.2948, 0.0931, 0.6588], ["Ge", 0.4928, 0.7234, 0.6454], ["O", 0.8273, 0.1593, 0.7984], ["Ti", 0.3611, 0.7186, 0.8958], ["Ge", 0.8099, 0.777, 0.9318], ["O", 0.5527, 0.8682, 0.6709], ["O", 0.1428, 0.8389, 0.6234]]}, "structure_after_r2scan": {"lattice_angstrom": [[9.228, 5.328, 0.0], [-9.228, 5.328, 0.0], [0.0, 0.0, 46.583]], "sites_fractional": [["Si", 0.9999, 0.4984, 0.5883], ["Si", 0.1628, 0.8319, 0.5882], ["Si", 0.9976, 0.9988, 0.5867], ["Si", 0.1669, 0.3325, 0.5874], ["Si", 0.3339, 0.6691, 0.5879], ["Si", 0.3292, 0.1603, 0.5879], ["Si", 0.5002, 0.4976, 0.5884], ["Si", 0.6631, 0.8267, 0.5882], ["Si", 0.5049, 0.0014, 0.589], ["Si", 0.663, 0.3339, 0.5898], ["Si", 0.8365, 0.6679, 0.5873], ["Si", 0.8356, 0.1688, 0.589], ["C", 0.1657, 0.6661, 0.5753], ["C", 0.3348, 0.9968, 0.5755], ["C", 0.1663, 0.1658, 0.5744], ["C", 0.335, 0.501, 0.5754], ["C", 0.501, 0.8343, 0.5746], ["C", 0.4967, 0.3301, 0.5752], ["C", 0.6663, 0.6632, 0.5746], ["C", 0.8291, 0.9985, 0.5755], ["C", 0.6685, 0.1697, 0.576], ["C", 0.8319, 0.4976, 0.5755], ["C", 0.0002, 0.834, 0.573], ["C", 0.0005, 0.3328, 0.5741], ["Si", 0.1663, 0.6666, 0.5345], ["Si", 0.3337, 0.999, 0.5346], ["Si", 0.1667, 0.1666, 0.5341], ["Si", 0.3338, 0.5002, 0.5345], ["Si", 0.5003, 0.8339, 0.5343], ["Si", 0.4995, 0.3329, 0.5345], ["Si", 0.6665, 0.6659, 0.5343], ["Si", 0.832, 0.9996, 0.5346], ["Si", 0.6672, 0.1676, 0.5349], ["Si", 0.8328, 0.499, 0.5347], ["Si", 0.0001, 0.8334, 0.5336], ["Si", 0.9997, 0.3331, 0.5341], ["C", 0.1667, 0.5, 0.5208], ["C", 0.3333, 0.8333, 0.5208], ["C", 0.1667, 1.0, 0.5208], ["C", 0.3333, 0.3333, 0.5208], ["C", 0.5, 0.6667, 0.5208], ["C", 0.5, 0.1667, 0.5208], ["C", 0.6667, 0.5, 0.5208], ["C", 0.8333, 0.8333, 0.5208], ["C", 0.6667, 1.0, 0.5208], ["C", 0.8333, 0.3333, 0.5208], ["C", 0.0, 0.6667, 0.5208], ["C", 0.0, 0.1667, 0.5208], ["Si", 0.1667, 0.5, 0.4802], ["Si", 0.3333, 0.8333, 0.4802], ["Si", 0.1667, 1.0, 0.4802], ["Si", 0.3333, 0.3333, 0.4802], ["Si", 0.5, 0.6667, 0.4802], ["Si", 0.5, 0.1667, 0.4802], ["Si", 0.6667, 0.5, 0.4802], ["Si", 0.8333, 0.8333, 0.4802], ["Si", 0.6667, 1.0, 0.4802], ["Si", 0.8333, 0.3333, 0.4802], ["Si", 0.0, 0.6667, 0.4802], ["Si", 0.0, 0.1667, 0.4802], ["C", 0.1667, 0.6667, 0.4667], ["C", 0.3333, 0.0, 0.4667], ["C", 0.1667, 0.1667, 0.4667], ["C", 0.3333, 0.5, 0.4667], ["C", 0.5, 0.8333, 0.4667], ["C", 0.5, 0.3333, 0.4667], ["C", 0.6667, 0.6667, 0.4667], ["C", 0.8333, 0.0, 0.4667], ["C", 0.6667, 0.1667, 0.4667], ["C", 0.8333, 0.5, 0.4667], ["C", 0.0, 0.8333, 0.4667], ["C", 0.0, 0.3333, 0.4667], ["Si", 0.1667, 0.6667, 0.4261], ["Si", 0.3333, 0.0, 0.4261], ["Si", 0.1667, 0.1667, 0.4261], ["Si", 0.3333, 0.5, 0.4261], ["Si", 0.5, 0.8333, 0.4261], ["Si", 0.5, 0.3333, 0.4261], ["Si", 0.6667, 0.6667, 0.4261], ["Si", 0.8333, 0.0, 0.4261], ["Si", 0.6667, 0.1667, 0.4261], ["Si", 0.8333, 0.5, 0.4261], ["Si", 0.0, 0.8333, 0.4261], ["Si", 0.0, 0.3333, 0.4261], ["C", 1.0, 0.5, 0.4127], ["C", 0.1667, 0.8333, 0.4127], ["C", 0.0, 0.0, 0.4127], ["C", 0.1667, 0.3333, 0.4127], ["C", 0.3333, 0.6667, 0.4127], ["C", 0.3333, 0.1667, 0.4127], ["C", 0.5, 0.5, 0.4127], ["C", 0.6667, 0.8333, 0.4127], ["C", 0.5, 1.0, 0.4127], ["C", 0.6667, 0.3333, 0.4127], ["C", 0.8333, 0.6667, 0.4127], ["C", 0.8333, 0.1667, 0.4127], ["Si", 1.0, 0.5, 0.3721], ["Si", 0.1667, 0.8333, 0.3721], ["Si", 0.0, 0.0, 0.3721], ["Si", 0.1667, 0.3333, 0.3721], ["Si", 0.3333, 0.6667, 0.3721], ["Si", 0.3333, 0.1667, 0.3721], ["Si", 0.5, 0.5, 0.3721], ["Si", 0.6667, 0.8333, 0.3721], ["Si", 0.5, 1.0, 0.3721], ["Si", 0.6667, 0.3333, 0.3721], ["Si", 0.8333, 0.6667, 0.3721], ["Si", 0.8333, 0.1667, 0.3721], ["C", 0.1667, 0.6667, 0.3585], ["C", 0.3333, 0.0, 0.3585], ["C", 0.1667, 0.1667, 0.3585], ["C", 0.3333, 0.5, 0.3585], ["C", 0.5, 0.8333, 0.3585], ["C", 0.5, 0.3333, 0.3585], ["C", 0.6667, 0.6667, 0.3585], ["C", 0.8333, 0.0, 0.3585], ["C", 0.6667, 0.1667, 0.3585], ["C", 0.8333, 0.5, 0.3585], ["C", 0.0, 0.8333, 0.3585], ["C", 0.0, 0.3333, 0.3585], ["H", 0.1667, 0.6667, 0.3356], ["H", 0.3333, 0.0, 0.3356], ["H", 0.1667, 0.1667, 0.3356], ["H", 0.3333, 0.5, 0.3356], ["H", 0.5, 0.8333, 0.3356], ["H", 0.5, 0.3333, 0.3356], ["H", 0.6667, 0.6667, 0.3356], ["H", 0.8333, 0.0, 0.3356], ["H", 0.6667, 0.1667, 0.3356], ["H", 0.8333, 0.5, 0.3356], ["H", 0.0, 0.8333, 0.3356], ["H", 0.0, 0.3333, 0.3356], ["Si", 0.999, 0.4975, 0.9999], ["Si", 0.1659, 0.8305, 0.0], ["Si", 0.0019, 0.0018, 0.001], ["Si", 0.168, 0.3313, 0.9998], ["Si", 0.3336, 0.6664, 0.0014], ["Si", 0.3327, 0.1655, 0.001], ["Si", 0.5, 0.5011, 0.0015], ["Si", 0.6631, 0.8321, 0.001], ["Si", 0.5033, 0.9988, 0.999], ["Si", 0.6647, 0.3376, 0.9985], ["Si", 0.8354, 0.6758, 0.9997], ["Si", 0.8315, 0.1646, 0.9993], ["C", 0.1644, 0.6641, 0.014], ["C", 0.3347, 0.9983, 0.0123], ["C", 0.1676, 0.1672, 0.0146], ["C", 0.3324, 0.4992, 0.0136], ["C", 0.4988, 0.833, 0.0144], ["C", 0.4996, 0.3329, 0.0137], ["C", 0.6671, 0.6679, 0.014], ["C", 0.8327, 0.9995, 0.0134], ["C", 0.6672, 0.1705, 0.0123], ["C", 0.8337, 0.5034, 0.0117], ["C", 0.0027, 0.8358, 0.0137], ["C", 0.9994, 0.3315, 0.0124], ["Si", 0.1659, 0.6661, 0.0543], ["Si", 0.3337, 0.9993, 0.0536], ["Si", 0.1668, 0.1669, 0.0545], ["Si", 0.3329, 0.4995, 0.0542], ["Si", 0.4996, 0.8333, 0.0544], ["Si", 0.5001, 0.3329, 0.0541], ["Si", 0.6669, 0.6671, 0.0543], ["Si", 0.8332, 1.0, 0.054], ["Si", 0.6665, 0.1676, 0.0534], ["Si", 0.8333, 0.5006, 0.0534], ["Si", 0.0006, 0.8337, 0.0541], ["Si", 0.9998, 0.3327, 0.0537], ["C", 0.1667, 0.5, 0.0674], ["C", 0.3333, 0.8333, 0.0674], ["C", 0.1667, 1.0, 0.0674], ["C", 0.3333, 0.3333, 0.0674], ["C", 0.5, 0.6667, 0.0674], ["C", 0.5, 0.1667, 0.0674], ["C", 0.6667, 0.5, 0.0674], ["C", 0.8333, 0.8333, 0.0674], ["C", 0.6667, 1.0, 0.0674], ["C", 0.8333, 0.3333, 0.0674], ["C", 0.0, 0.6667, 0.0674], ["C", 0.0, 0.1667, 0.0674], ["Si", 0.1667, 0.5, 0.1081], ["Si", 0.3333, 0.8333, 0.1081], ["Si", 0.1667, 1.0, 0.1081], ["Si", 0.3333, 0.3333, 0.1081], ["Si", 0.5, 0.6667, 0.1081], ["Si", 0.5, 0.1667, 0.1081], ["Si", 0.6667, 0.5, 0.1081], ["Si", 0.8333, 0.8333, 0.1081], ["Si", 0.6667, 1.0, 0.1081], ["Si", 0.8333, 0.3333, 0.1081], ["Si", 0.0, 0.6667, 0.1081], ["Si", 0.0, 0.1667, 0.1081], ["C", 0.1667, 0.6667, 0.1216], ["C", 0.3333, 0.0, 0.1216], ["C", 0.1667, 0.1667, 0.1216], ["C", 0.3333, 0.5, 0.1216], ["C", 0.5, 0.8333, 0.1216], ["C", 0.5, 0.3333, 0.1216], ["C", 0.6667, 0.6667, 0.1216], ["C", 0.8333, 0.0, 0.1216], ["C", 0.6667, 0.1667, 0.1216], ["C", 0.8333, 0.5, 0.1216], ["C", 0.0, 0.8333, 0.1216], ["C", 0.0, 0.3333, 0.1216], ["Si", 0.1667, 0.6667, 0.1622], ["Si", 0.3333, 0.0, 0.1622], ["Si", 0.1667, 0.1667, 0.1622], ["Si", 0.3333, 0.5, 0.1622], ["Si", 0.5, 0.8333, 0.1622], ["Si", 0.5, 0.3333, 0.1622], ["Si", 0.6667, 0.6667, 0.1622], ["Si", 0.8333, 0.0, 0.1622], ["Si", 0.6667, 0.1667, 0.1622], ["Si", 0.8333, 0.5, 0.1622], ["Si", 0.0, 0.8333, 0.1622], ["Si", 0.0, 0.3333, 0.1622], ["C", 1.0, 0.5, 0.1756], ["C", 0.1667, 0.8333, 0.1756], ["C", 0.0, 0.0, 0.1756], ["C", 0.1667, 0.3333, 0.1756], ["C", 0.3333, 0.6667, 0.1756], ["C", 0.3333, 0.1667, 0.1756], ["C", 0.5, 0.5, 0.1756], ["C", 0.6667, 0.8333, 0.1756], ["C", 0.5, 1.0, 0.1756], ["C", 0.6667, 0.3333, 0.1756], ["C", 0.8333, 0.6667, 0.1756], ["C", 0.8333, 0.1667, 0.1756], ["Si", 1.0, 0.5, 0.2162], ["Si", 0.1667, 0.8333, 0.2162], ["Si", 0.0, 0.0, 0.2162], ["Si", 0.1667, 0.3333, 0.2162], ["Si", 0.3333, 0.6667, 0.2162], ["Si", 0.3333, 0.1667, 0.2162], ["Si", 0.5, 0.5, 0.2162], ["Si", 0.6667, 0.8333, 0.2162], ["Si", 0.5, 1.0, 0.2162], ["Si", 0.6667, 0.3333, 0.2162], ["Si", 0.8333, 0.6667, 0.2162], ["Si", 0.8333, 0.1667, 0.2162], ["C", 0.1667, 0.6667, 0.2297], ["C", 0.3333, 0.0, 0.2297], ["C", 0.1667, 0.1667, 0.2297], ["C", 0.3333, 0.5, 0.2297], ["C", 0.5, 0.8333, 0.2297], ["C", 0.5, 0.3333, 0.2297], ["C", 0.6667, 0.6667, 0.2297], ["C", 0.8333, 0.0, 0.2297], ["C", 0.6667, 0.1667, 0.2297], ["C", 0.8333, 0.5, 0.2297], ["C", 0.0, 0.8333, 0.2297], ["C", 0.0, 0.3333, 0.2297], ["H", 0.1667, 0.6667, 0.2527], ["H", 0.3333, 0.0, 0.2527], ["H", 0.1667, 0.1667, 0.2527], ["H", 0.3333, 0.5, 0.2527], ["H", 0.5, 0.8333, 0.2527], ["H", 0.5, 0.3333, 0.2527], ["H", 0.6667, 0.6667, 0.2527], ["H", 0.8333, 0.0, 0.2527], ["H", 0.6667, 0.1667, 0.2527], ["H", 0.8333, 0.5, 0.2527], ["H", 0.0, 0.8333, 0.2527], ["H", 0.0, 0.3333, 0.2527], ["O", 0.1676, 0.3142, 0.9643], ["O", 0.1094, 0.6456, 0.7038], ["Ti", 0.8161, 0.0505, 0.8383], ["Ge", 0.377, 0.6244, 0.7056], ["O", 0.6819, 0.884, 0.8237], ["O", 0.6465, 0.8244, 0.7642], ["Ti", 0.6435, 0.9457, 0.7889], ["O", 0.1508, 0.1688, 0.8166], ["Ge", 0.2101, 0.3026, 0.7886], ["Ge", 0.013, 0.3398, 0.6383], ["Ge", 0.6515, 0.9698, 0.9433], ["O", 0.5557, 0.4631, 0.8654], ["Ti", 0.7388, 0.2433, 0.7178], ["O", 0.5466, 0.6686, 0.7188], ["O", 0.688, 0.128, 0.9189], ["O", 0.653, 0.8313, 0.966], ["O", 0.6615, 0.3559, 0.9626], ["O", 0.0356, 0.399, 0.8493], ["O", 0.159, 0.8076, 0.9646], ["O", 0.1528, 0.1284, 0.9136], ["O", 0.9275, 0.0276, 0.8649], ["Ge", 0.1694, 0.6595, 0.9509], ["O", 0.9861, 0.0522, 0.7625], ["O", 0.0403, 0.6668, 0.8678], ["Ge", 0.201, 0.8119, 0.855], ["Ge", 0.9662, 0.0267, 0.9017], ["Ge", 0.0528, 0.4524, 0.7047], ["O", 0.0175, 0.0132, 0.9658], ["O", 0.1694, 0.9237, 0.7288], ["O", 0.7889, 0.9256, 0.9229], ["O", 0.873, 0.8041, 0.6684], ["O", 0.6684, 0.1347, 0.6859], ["O", 0.3232, 0.1643, 0.9657], ["Ge", 0.9186, 0.1772, 0.7616], ["Ti", 0.5551, 0.0411, 0.8865], ["Ge", 0.5403, 0.0104, 0.6613], ["O", 0.503, 0.4973, 0.6246], ["O", 0.5286, 0.0116, 0.6241], ["O", 0.1977, 0.7255, 0.7634], ["Ge", 0.993, 0.8435, 0.6385], ["O", 0.9364, 0.3035, 0.7302], ["Ge", 0.1461, 0.0836, 0.743], ["O", 0.8925, 0.4155, 0.9016], ["O", 0.6464, 0.8021, 0.6234], ["O", 0.2212, 0.4843, 0.7206], ["O", 0.9634, 0.2017, 0.9107], ["O", 0.8112, 0.9147, 0.7128], ["O", 0.8535, 0.6797, 0.6218], ["Ti", 0.6418, 0.862, 0.7257], ["O", 0.4308, 0.5819, 0.908], ["O", 0.8538, 0.1872, 0.6246], ["O", 0.8778, 0.6895, 0.7184], ["Ge", 0.2821, 0.8487, 0.7908], ["O", 0.3914, 0.5761, 0.6701], ["O", 0.1236, 0.9664, 0.6673], ["O", 0.3634, 0.8764, 0.8754], ["O", 0.1583, 0.3316, 0.6225], ["O", 0.822, 0.1539, 0.9639], ["O", 0.9923, 0.9902, 0.6213], ["O", 0.8412, 0.7018, 0.965], ["Ge", 0.5564, 0.3998, 0.6482], ["O", 0.6935, 0.5906, 0.9195], ["O", 0.0513, 0.3535, 0.6743], ["O", 0.6883, 0.0803, 0.8593], ["O", 0.8677, 0.4236, 0.6949], ["Ti", 0.9632, 0.882, 0.7005], ["Ge", 0.9415, 0.4762, 0.8658], ["O", 0.3209, 0.6628, 0.9663], ["O", 0.6463, 0.3361, 0.6254], ["O", 0.3922, 0.7988, 0.7185], ["O", 0.0691, 0.3289, 0.7776], ["Ti", 0.2286, 0.4532, 0.8448], ["Ti", 0.8769, 0.2797, 0.9273], ["O", 0.3787, 0.9952, 0.6727], ["O", 0.5222, 0.875, 0.9134], ["O", 0.2224, 0.7467, 0.8219], ["O", 0.0114, 0.4974, 0.9634], ["Ge", 0.1731, 0.1622, 0.9498], ["O", 0.7259, 0.0884, 0.7472], ["O", 0.2816, 0.239, 0.7611], ["O", 0.3266, 0.6265, 0.8608], ["O", 0.6655, 0.3601, 0.7267], ["O", 0.5196, 0.9924, 0.9644], ["O", 0.4708, 0.9397, 0.7895], ["O", 0.4439, 0.3326, 0.9193], ["O", 0.7803, 0.4094, 0.8462], ["Ge", 0.2574, 0.0887, 0.822], ["O", 0.3255, 0.1517, 0.6227], ["O", 0.0043, 0.4875, 0.6236], ["O", 0.3118, 0.4568, 0.8094], ["O", 0.9605, 0.8529, 0.9083], ["O", 0.527, 0.1909, 0.8804], ["Ge", 0.4233, 0.4315, 0.8913], ["O", 0.2302, 0.982, 0.7908], ["Ti", 0.5843, 0.3229, 0.8516], ["Ge", 0.771, 0.519, 0.704], ["Ge", 0.2184, 0.7837, 0.7276], ["O", 0.4201, 0.2716, 0.6712], ["O", 0.1867, 0.968, 0.851], ["Ge", 0.5849, 0.4444, 0.9427], ["O", 0.265, 0.3477, 0.8708], ["O", 0.5023, 0.5047, 0.9668], ["O", 0.6739, 0.5189, 0.6741], ["O", 0.3433, 0.6822, 0.623], ["O", 0.0915, 0.0925, 0.7091], ["O", 0.195, 0.65, 0.9149], ["O", 0.4424, 0.2156, 0.8248], ["Ge", 0.3017, 0.0943, 0.6585], ["Ge", 0.4901, 0.713, 0.6447], ["O", 0.8235, 0.1207, 0.7987], ["Ti", 0.3691, 0.7046, 0.8975], ["Ge", 0.8151, 0.7677, 0.9319], ["O", 0.5506, 0.8574, 0.6708], ["O", 0.1446, 0.8334, 0.623]]}, "definitions": "The barrier for holes is the channel's valence edge less the insulator's, and that for electrons is the insulator's conduction edge less the channel's. By our own rule, the glass's valence edge passes over one filled level for every 20 anions, which in oxides usually puts it 0.2 to 0.7 eV under the highest, and with nitrogen can put it further. Its conduction edge passes over up to as many empty levels that are spread over fewer than ten atoms.", "run_times": ["r²SCAN and HSE06 on the channel's crystal (8 atoms): 8 s on 16 vCPUs (Intel Xeon).", "melt, quench and vibrations of the glass with PET-MAD, 6 runs (111 atoms): 2,378 to 5,101 s each on 4 vCPUs (AMD EPYC).", "r²SCAN relaxation of the glass in the DFT code, 6 runs (111 atoms): 291 to 815 s each on 16 vCPUs (Intel Xeon).", "levels of the glass in the DFT code, once with HSE06 and twice with dielectric-dependent PBE0, 6 runs (111 atoms): 622 to 1,038 s each on 16 vCPUs (Intel Xeon).", "melt and quench of the insulator on the channel with PET-MAD, 10 runs (282 atoms): 1,176 to 2,653 s each on 16 vCPUs (AMD EPYC).", "r²SCAN relaxation of the stack in the DFT code, 10 runs (378 atoms): 269 to 548 s each on 16 vCPUs (Intel Xeon)."]}